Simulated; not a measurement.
{"formula": "CuBr", "space_group": "F-43m", "property": "the optical frequencies, with the atoms that move in each", "method": {"name": "lattice dynamics at Γ, starting from the crystal as relaxed in rVV10", "program": "VASP 6.6.1", "run_in": "rVV10", "as_run": ["VASP calculated the vibrations at Γ from displacements in rVV10, for the relaxed crystal."], "in_general": "The harmonic frequencies at the zone centre of the primitive cell are calculated in the ground state's own method and magnetic order, for a metal or an insulator. They leave out the longitudinal shift, anharmonicity and the rest of the zone, so they can't show that a crystal is stable. Against 15 or more crystals' measurements, r²SCAN's and HSE06's highest frequency was typically 2 or 3% off, more if soft. Our DFT code gives the force constants, or VASP the forces on displaced atoms, from which our own scripts take them. The scripts impose the crystal's symmetry and the acoustic sum rule, and find the modes."}, "notes": ["VASP calculated the vibrations at Γ from displacements in rVV10, for the relaxed crystal."], "structure": {"cell": {"a": 5.74}, "sites": [["Cu", "4a", 0, 0, 0], ["Br", "4c", 0.25, 0.25, 0.25]], "relaxed_in": "rVV10", "starting_structure": "a measured one from the Crystallography Open Database"}, "values": {"lowest_optical_vibration_at_Γ_in_cm⁻¹": 122, "highest_vibration_at_Γ_without_the_longitudinal_shift_in_cm⁻¹": 122}, "notes_on_the_results": {"notes": ["Optical vibrations at Γ in cm⁻¹: 122 (×3). Its kinetic energy is 56% Cu and 44% Br. In a polar crystal these are the transverse frequencies.", "Each element's frequency in cm⁻¹, if one of its atoms moved in every primitive cell, all in step, with the other atoms held, as a root mean square over sites and directions: Cu 91 and Br 81. The root mean square of all the frequencies at Γ, with the three acoustic ones as zero, is 86 cm⁻¹."]}, "run_times": {"this_calculation": ["VASP, rVV10 forces in one displaced cell for Γ phonons, 2 runs (2 atoms, 9×9×9 k-mesh): 34 to 36 s each on 16 vCPUs (AMD EPYC)."]}}